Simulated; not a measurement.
{"material": "Ir in Ru", "family": "solutes and basal stacking faults in ruthenium and titanium", "design": {"metal": "Ru", "solute": "Ir"}, "subject": "A solute's effect on the basal stacking fault I₂ of an hcp metal", "method": "The DFT code: r²SCAN with PAW at 420 eV and Gaussian smearing of 0.2 eV, extrapolated to none. Periodic stacks of six basal layers of four atoms, with and without the intrinsic fault I₂, have their atoms relaxed in a fixed cell, on a mesh of 17×17×6 k-points in Ru and 15×15×6 in Ti. A solute's volume comes from the stress in a crystal of 96 atoms, which the learned potential PET-OMat (for Ru) or PET-MAD (for Ti) relaxes first. V, Cr, Mn, Fe and Co are given a starting spin. If that potential finds that a rattle lowers any stack with the solute, all four start from its rattled minima, on a coarser mesh.", "check_against_measurements": {"summary": "No measured slope was found for any hcp metal, so the checks are on others. Five solutes' slopes in Cu and Ag were off by 60% of their size, and the ratio between two pure fcc metals' faults by about 30%. A sixth slope, of Mg in Al (Kritzinger 1967), whose measured change is within its own error, was missed by 36 mJ/m² for each at.%. The one hcp metal with a measured fault, Co, came out with the wrong sign (−75 mJ/m², against 27, Korner 1983), and so isn't offered.", "properties": {"slope of the stacking-fault energy": {"bar": "unchecked", "least_change_taken_as_resolved": "20 mJ/m² per at.%"}}}, "limits": "All is at 0 K. The solute takes the place of a metal atom and lies at random, so it doesn't gather at the fault, and whether it would dissolve or precipitate isn't tested. Each solute has six images of itself two bond lengths away in its layer, with their spins parallel, and the slope is that between 0 and 4.2 at.%. A solute with spin starts from one state in each cell, and no lower one is sought.", "values": [{"property": "volume that one dissolved atom adds", "value": 0.677, "unit": "Å³"}, {"property": "stacking-fault energy of the pure metal", "value": 702.062, "unit": "mJ/m²"}, {"property": "slope of the stacking-fault energy", "value": -4.261, "unit": "mJ/m² per at.%"}], "report": "Ru is hcp here, with a = 2.704 Å, c = 4.262 Å and a bulk modulus of 339 GPa.\nIn the grain, Ir (in place of one Ru, 12 neighbours at 2.65–2.71 Å and the next at 3.78) changes the volume by +0.68 Å³, or +5% of one Ru atom's. The learned potential PET-OMat relaxed that cell, and r²SCAN's forces on it were too small to ask for a further step.\nAt 0 K, the intrinsic stacking fault of pure Ru costs 702.1 mJ/m². With Ir as a quarter of the first, second or third layer from the fault, it costs 635.8, 705.2 or 711.9. Their mean, 684.3, stands for a random solution of 4.2 at.%, at that solution's own volume, so each at.% changes the fault's energy by -4.26 mJ/m².", "cells": [{"cell": "clean grain", "k_mesh": [5, 5, 5], "energy_eV": -565507.420461315, "stress_GPa": [[-0.1759, 0.0, -0.0], [0.0, -0.1759, -0.0], [-0.0, -0.0, -0.1115]], "total_site_moment_bohr_magnetons": 0.0, "start_made_by": "the ideal lattice", "start_angstrom": {"symbols": ["Ru", "Ru", "Ru", "Ru", "Ru", "Ru", "Ru", "Ru", "Ru", "Ru", "Ru", "Ru", "Ru", "Ru", "Ru", "Ru", "Ru", "Ru", "Ru", "Ru", "Ru", "Ru", "Ru", "Ru", "Ru", "Ru", "Ru", "Ru", "Ru", "Ru", "Ru", "Ru", "Ru", "Ru", "Ru", "Ru", "Ru", "Ru", "Ru", "Ru", "Ru", "Ru", "Ru", "Ru", "Ru", "Ru", "Ru", "Ru", "Ru", "Ru", "Ru", "Ru", "Ru", "Ru", "Ru", "Ru", "Ru", "Ru", "Ru", "Ru", "Ru", "Ru", "Ru", "Ru", "Ru", "Ru", "Ru", "Ru", "Ru", "Ru", "Ru", "Ru", "Ru", "Ru", "Ru", "Ru", "Ru", "Ru", "Ru", "Ru", "Ru", "Ru", "Ru", "Ru", "Ru", "Ru", "Ru", "Ru", "Ru", "Ru", "Ru", "Ru", "Ru", "Ru", "Ru", "Ru"], "cell": [[10.8148, 0.0, 0.0], [-5.4074, 9.365892, 0.0], [0.0, 0.0, 12.7848]], "positions": [[0.0, 0.0, 0.0], [0.0, 1.560982, 2.1308], [0.0, 0.0, 4.2616], [0.0, 1.560982, 6.3924], [0.0, 0.0, 8.5232], [0.0, 1.560982, 10.654], [-1.35185, 2.341473, 0.0], [-1.35185, 3.902455, 2.1308], [-1.35185, 2.341473, 4.2616], [-1.35185, 3.902455, 6.3924], [-1.35185, 2.341473, 8.5232], [-1.35185, 3.902455, 10.654], [-2.7037, 4.682946, 0.0], [-2.7037, 6.243928, 2.1308], [-2.7037, 4.682946, 4.2616], [-2.7037, 6.243928, 6.3924], [-2.7037, 4.682946, 8.5232], [-2.7037, 6.243928, 10.654], [-4.05555, 7.024419, 0.0], [-4.05555, 8.585401, 2.1308], [-4.05555, 7.024419, 4.2616], [-4.05555, 8.585401, 6.3924], [-4.05555, 7.024419, 8.5232], [-4.05555, 8.585401, 10.654], [2.7037, 0.0, 0.0], [2.7037, 1.560982, 2.1308], [2.7037, 0.0, 4.2616], [2.7037, 1.560982, 6.3924], [2.7037, 0.0, 8.5232], [2.7037, 1.560982, 10.654], [1.35185, 2.341473, 0.0], [1.35185, 3.902455, 2.1308], [1.35185, 2.341473, 4.2616], [1.35185, 3.902455, 6.3924], [1.35185, 2.341473, 8.5232], [1.35185, 3.902455, 10.654], [0.0, 4.682946, 0.0], [0.0, 6.243928, 2.1308], [0.0, 4.682946, 4.2616], [0.0, 6.243928, 6.3924], [0.0, 4.682946, 8.5232], [0.0, 6.243928, 10.654], [-1.35185, 7.024419, 0.0], [-1.35185, 8.585401, 2.1308], [-1.35185, 7.024419, 4.2616], [-1.35185, 8.585401, 6.3924], [-1.35185, 7.024419, 8.5232], [-1.35185, 8.585401, 10.654], [5.4074, 0.0, 0.0], [5.4074, 1.560982, 2.1308], [5.4074, 0.0, 4.2616], [5.4074, 1.560982, 6.3924], [5.4074, 0.0, 8.5232], [5.4074, 1.560982, 10.654], [4.05555, 2.341473, 0.0], [4.05555, 3.902455, 2.1308], [4.05555, 2.341473, 4.2616], [4.05555, 3.902455, 6.3924], [4.05555, 2.341473, 8.5232], [4.05555, 3.902455, 10.654], [2.7037, 4.682946, 0.0], [2.7037, 6.243928, 2.1308], [2.7037, 4.682946, 4.2616], [2.7037, 6.243928, 6.3924], [2.7037, 4.682946, 8.5232], [2.7037, 6.243928, 10.654], [1.35185, 7.024419, 0.0], [1.35185, 8.585401, 2.1308], [1.35185, 7.024419, 4.2616], [1.35185, 8.585401, 6.3924], [1.35185, 7.024419, 8.5232], [1.35185, 8.585401, 10.654], [8.1111, 0.0, 0.0], [8.1111, 1.560982, 2.1308], [8.1111, 0.0, 4.2616], [8.1111, 1.560982, 6.3924], [8.1111, 0.0, 8.5232], [8.1111, 1.560982, 10.654], [6.75925, 2.341473, 0.0], [6.75925, 3.902455, 2.1308], [6.75925, 2.341473, 4.2616], [6.75925, 3.902455, 6.3924], [6.75925, 2.341473, 8.5232], [6.75925, 3.902455, 10.654], [5.4074, 4.682946, 0.0], [5.4074, 6.243928, 2.1308], [5.4074, 4.682946, 4.2616], [5.4074, 6.243928, 6.3924], [5.4074, 4.682946, 8.5232], [5.4074, 6.243928, 10.654], [4.05555, 7.024419, 0.0], [4.05555, 8.585401, 2.1308], [4.05555, 7.024419, 4.2616], [4.05555, 8.585401, 6.3924], [4.05555, 7.024419, 8.5232], [4.05555, 8.585401, 10.654]]}, "relaxed_by_dft_angstrom": {"symbols": ["Ru", "Ru", "Ru", "Ru", "Ru", "Ru", "Ru", "Ru", "Ru", "Ru", "Ru", "Ru", "Ru", "Ru", "Ru", "Ru", "Ru", "Ru", "Ru", "Ru", "Ru", "Ru", "Ru", "Ru", "Ru", "Ru", "Ru", "Ru", "Ru", "Ru", "Ru", "Ru", "Ru", "Ru", "Ru", "Ru", "Ru", "Ru", "Ru", "Ru", "Ru", "Ru", "Ru", "Ru", "Ru", "Ru", "Ru", "Ru", "Ru", "Ru", "Ru", "Ru", "Ru", "Ru", "Ru", "Ru", "Ru", "Ru", "Ru", "Ru", "Ru", "Ru", "Ru", "Ru", "Ru", "Ru", "Ru", "Ru", "Ru", "Ru", "Ru", "Ru", "Ru", "Ru", "Ru", "Ru", "Ru", "Ru", "Ru", "Ru", "Ru", "Ru", "Ru", "Ru", "Ru", "Ru", "Ru", "Ru", "Ru", "Ru", "Ru", "Ru", "Ru", "Ru", "Ru", "Ru"], "cell": [[10.8148, 0.0, 0.0], [-5.4074, 9.365892, 0.0], [0.0, 0.0, 12.7848]], "positions": [[-0.0, -0.0, -0.0], [0.0, 1.560982, 2.1308], [-0.0, -0.0, 4.2616], [0.0, 1.560982, 6.3924], [-0.0, -0.0, 8.5232], [0.0, 1.560982, 10.654], [-1.35185, 2.341473, -0.0], [-1.35185, 3.902455, 2.1308], [-1.35185, 2.341473, 4.2616], [-1.35185, 3.902455, 6.3924], [-1.35185, 2.341473, 8.5232], [-1.35185, 3.902455, 10.654], [-2.7037, 4.682946, -0.0], [-2.7037, 6.243928, 2.1308], [-2.7037, 4.682946, 4.2616], [-2.7037, 6.243928, 6.3924], [-2.7037, 4.682946, 8.5232], [-2.7037, 6.243928, 10.654], [-4.05555, 7.024419, -0.0], [-4.05555, 8.585401, 2.1308], [-4.05555, 7.024419, 4.2616], [-4.05555, 8.585401, 6.3924], [-4.05555, 7.024419, 8.5232], [-4.05555, 8.585401, 10.654], [2.7037, -0.0, -0.0], [2.7037, 1.560982, 2.1308], [2.7037, -0.0, 4.2616], [2.7037, 1.560982, 6.3924], [2.7037, -0.0, 8.5232], [2.7037, 1.560982, 10.654], [1.35185, 2.341473, -0.0], [1.35185, 3.902455, 2.1308], [1.35185, 2.341473, 4.2616], [1.35185, 3.902455, 6.3924], [1.35185, 2.341473, 8.5232], [1.35185, 3.902455, 10.654], [-0.0, 4.682946, -0.0], [0.0, 6.243928, 2.1308], [-0.0, 4.682946, 4.2616], [0.0, 6.243928, 6.3924], [-0.0, 4.682946, 8.5232], [0.0, 6.243928, 10.654], [-1.35185, 7.024419, -0.0], [-1.35185, 8.585401, 2.1308], [-1.35185, 7.024419, 4.2616], [-1.35185, 8.585401, 6.3924], [-1.35185, 7.024419, 8.5232], [-1.35185, 8.585401, 10.654], [5.4074, -0.0, -0.0], [5.4074, 1.560982, 2.1308], [5.4074, -0.0, 4.2616], [5.4074, 1.560982, 6.3924], [5.4074, -0.0, 8.5232], [5.4074, 1.560982, 10.654], [4.05555, 2.341473, -0.0], [4.05555, 3.902455, 2.1308], [4.05555, 2.341473, 4.2616], [4.05555, 3.902455, 6.3924], [4.05555, 2.341473, 8.5232], [4.05555, 3.902455, 10.654], [2.7037, 4.682946, -0.0], [2.7037, 6.243928, 2.1308], [2.7037, 4.682946, 4.2616], [2.7037, 6.243928, 6.3924], [2.7037, 4.682946, 8.5232], [2.7037, 6.243928, 10.654], [1.35185, 7.024419, -0.0], [1.35185, 8.585401, 2.1308], [1.35185, 7.024419, 4.2616], [1.35185, 8.585401, 6.3924], [1.35185, 7.024419, 8.5232], [1.35185, 8.585401, 10.654], [8.1111, -0.0, -0.0], [8.1111, 1.560982, 2.1308], [8.1111, -0.0, 4.2616], [8.1111, 1.560982, 6.3924], [8.1111, -0.0, 8.5232], [8.1111, 1.560982, 10.654], [6.75925, 2.341473, -0.0], [6.75925, 3.902455, 2.1308], [6.75925, 2.341473, 4.2616], [6.75925, 3.902455, 6.3924], [6.75925, 2.341473, 8.5232], [6.75925, 3.902455, 10.654], [5.4074, 4.682946, -0.0], [5.4074, 6.243928, 2.1308], [5.4074, 4.682946, 4.2616], [5.4074, 6.243928, 6.3924], [5.4074, 4.682946, 8.5232], [5.4074, 6.243928, 10.654], [4.05555, 7.024419, -0.0], [4.05555, 8.585401, 2.1308], [4.05555, 7.024419, 4.2616], [4.05555, 8.585401, 6.3924], [4.05555, 7.024419, 8.5232], [4.05555, 8.585401, 10.654]]}}, {"cell": "grain with one Ir", "site": "in place of one Ru, 12 neighbours at 2.65–2.71 Å and the next at 3.78", "energy_from_the_grain_eV": 0.0, "k_mesh": [5, 5, 5], "energy_eV": -571565.6717816564, "stress_GPa": [[-0.3314, -0.0, -0.0], [-0.0, -0.3314, -0.0], [-0.0, -0.0, -0.3317]], "total_site_moment_bohr_magnetons": 0.0, "start_made_by": "relaxation in the learned potential PET-OMat", "start_angstrom": {"symbols": ["Ir", "Ru", "Ru", "Ru", "Ru", "Ru", "Ru", "Ru", "Ru", "Ru", "Ru", "Ru", "Ru", "Ru", "Ru", "Ru", "Ru", "Ru", "Ru", "Ru", "Ru", "Ru", "Ru", "Ru", "Ru", "Ru", "Ru", "Ru", "Ru", "Ru", "Ru", "Ru", "Ru", "Ru", "Ru", "Ru", "Ru", "Ru", "Ru", "Ru", "Ru", "Ru", "Ru", "Ru", "Ru", "Ru", "Ru", "Ru", "Ru", "Ru", "Ru", "Ru", "Ru", "Ru", "Ru", "Ru", "Ru", "Ru", "Ru", "Ru", "Ru", "Ru", "Ru", "Ru", "Ru", "Ru", "Ru", "Ru", "Ru", "Ru", "Ru", "Ru", "Ru", "Ru", "Ru", "Ru", "Ru", "Ru", "Ru", "Ru", "Ru", "Ru", "Ru", "Ru", "Ru", "Ru", "Ru", "Ru", "Ru", "Ru", "Ru", "Ru", "Ru", "Ru", "Ru", "Ru"], "cell": [[10.8148, 0.0, 0.0], [-5.4074, 9.365892, 0.0], [0.0, 0.0, 12.7848]], "positions": [[0.000944, 0.003896, 0.004883], [0.000944, 1.571226, 2.145687], [0.000944, 0.003896, 4.269236], [0.000944, 1.565513, 6.397283], [0.000944, 0.003896, 8.525331], [0.000944, 1.571226, 10.648879], [-1.353136, 2.350525, 0.004883], [-1.351379, 3.906867, 2.136175], [-1.35092, 2.346338, 4.266257], [-1.350757, 3.906409, 6.397283], [-1.35092, 2.346338, 8.52831], [-1.351379, 3.906867, 10.658392], [-2.702504, 4.686988, 0.004883], [-2.702546, 6.247156, 2.136175], [-2.702459, 4.687014, 4.266801], [-2.702632, 6.247925, 6.397283], [-2.702459, 4.687014, 8.527766], [-2.702546, 6.247156, 10.658392], [-4.051256, 7.023806, 0.004883], [-4.049108, 8.586123, 2.145687], [-4.053775, 7.027819, 4.266257], [-4.054056, 8.58898, 6.397283], [-4.053775, 7.027819, 8.52831], [-4.049108, 8.586123, 10.648879], [2.710224, 0.00325, 0.004883], [2.707203, 1.566356, 2.13799], [2.70549, 0.003425, 4.266257], [2.704803, 1.56497, 6.397283], [2.70549, 0.003425, 8.52831], [2.707203, 1.566356, 10.656576], [1.355024, 2.350525, 0.004883], [1.353268, 3.906867, 2.136175], [1.352809, 2.346338, 4.266257], [1.352645, 3.906409, 6.397283], [1.352809, 2.346338, 8.52831], [1.353268, 3.906867, 10.658392], [0.000944, 4.686814, 0.004883], [0.000944, 6.247824, 2.135343], [0.000944, 4.687546, 4.266304], [0.000944, 6.247824, 6.397283], [0.000944, 4.687546, 8.528262], [0.000944, 6.247824, 10.659223], [-1.350931, 7.02833, 0.004883], [-1.350222, 8.589449, 2.136175], [-1.350297, 7.027964, 4.266304], [-1.350931, 8.58914, 6.397283], [-1.350297, 7.027964, 8.528262], [-1.350222, 8.589449, 10.658392], [5.408344, 0.003605, 0.004883], [5.408344, 1.565364, 2.136734], [5.408344, 0.003553, 4.266801], [5.408344, 1.564773, 6.397283], [5.408344, 0.003553, 8.527766], [5.408344, 1.565364, 10.657833], [4.056968, 2.345643, 0.004883], [4.056915, 3.906109, 2.136734], [4.05647, 2.345355, 4.267285], [4.056403, 3.906404, 6.397283], [4.05647, 2.345355, 8.527281], [4.056915, 3.906109, 10.657833], [2.704392, 4.686988, 0.004883], [2.704434, 6.247156, 2.136175], [2.704347, 4.687014, 4.266801], [2.70452, 6.247925, 6.397283], [2.704347, 4.687014, 8.527766], [2.704434, 6.247156, 10.658392], [1.352819, 7.02833, 0.004883], [1.35211, 8.589449, 2.136175], [1.352185, 7.027964, 4.266304], [1.352819, 8.58914, 6.397283], [1.352185, 7.027964, 8.528262], [1.35211, 8.589449, 10.658392], [8.106464, 0.00325, 0.004883], [8.109485, 1.566356, 2.13799], [8.111198, 0.003425, 4.266257], [8.111886, 1.56497, 6.397283], [8.111198, 0.003425, 8.52831], [8.109485, 1.566356, 10.656576], [6.75972, 2.345643, 0.004883], [6.759773, 3.906109, 2.136734], [6.760219, 2.345355, 4.267285], [6.760285, 3.906404, 6.397283], [6.760219, 2.345355, 8.527281], [6.759773, 3.906109, 10.657833], [5.408344, 4.686295, 0.004883], [5.408344, 6.244869, 2.13799], [5.408344, 4.686871, 4.267285], [5.408344, 6.247641, 6.397283], [5.408344, 4.686871, 8.527281], [5.408344, 6.244869, 10.656576], [4.053144, 7.023806, 0.004883], [4.050997, 8.586123, 2.145687], [4.055663, 7.027819, 4.266257], [4.055945, 8.58898, 6.397283], [4.055663, 7.027819, 8.52831], [4.050997, 8.586123, 10.648879]]}, "relaxed_by_dft_angstrom": {"symbols": ["Ir", "Ru", "Ru", "Ru", "Ru", "Ru", "Ru", "Ru", "Ru", "Ru", "Ru", "Ru", "Ru", "Ru", "Ru", "Ru", "Ru", "Ru", "Ru", "Ru", "Ru", "Ru", "Ru", "Ru", "Ru", "Ru", "Ru", "Ru", "Ru", "Ru", "Ru", "Ru", "Ru", "Ru", "Ru", "Ru", "Ru", "Ru", "Ru", "Ru", "Ru", "Ru", "Ru", "Ru", "Ru", "Ru", "Ru", "Ru", "Ru", "Ru", "Ru", "Ru", "Ru", "Ru", "Ru", "Ru", "Ru", "Ru", "Ru", "Ru", "Ru", "Ru", "Ru", "Ru", "Ru", "Ru", "Ru", "Ru", "Ru", "Ru", "Ru", "Ru", "Ru", "Ru", "Ru", "Ru", "Ru", "Ru", "Ru", "Ru", "Ru", "Ru", "Ru", "Ru", "Ru", "Ru", "Ru", "Ru", "Ru", "Ru", "Ru", "Ru", "Ru", "Ru", "Ru", "Ru"], "cell": [[10.8148, 0.0, 0.0], [-5.4074, 9.365892, 0.0], [0.0, 0.0, 12.7848]], "positions": [[0.000944, 0.003896, 0.004883], [0.000944, 1.571226, 2.145687], [0.000944, 0.003896, 4.269236], [0.000944, 1.565513, 6.397283], [0.000944, 0.003896, 8.525331], [0.000944, 1.571226, 10.648879], [-1.353136, 2.350525, 0.004883], [-1.351379, 3.906867, 2.136175], [-1.35092, 2.346338, 4.266257], [-1.350757, 3.906409, 6.397283], [-1.35092, 2.346338, 8.52831], [-1.351379, 3.906867, 10.658392], [-2.702504, 4.686988, 0.004883], [-2.702546, 6.247156, 2.136175], [-2.702459, 4.687014, 4.266801], [-2.702632, 6.247925, 6.397283], [-2.702459, 4.687014, 8.527766], [-2.702546, 6.247156, 10.658392], [-4.051256, 7.023806, 0.004883], [-4.049108, 8.586123, 2.145687], [-4.053775, 7.027819, 4.266257], [-4.054056, 8.58898, 6.397283], [-4.053775, 7.027819, 8.52831], [-4.049108, 8.586123, 10.648879], [2.710224, 0.00325, 0.004883], [2.707203, 1.566356, 2.13799], [2.70549, 0.003425, 4.266257], [2.704803, 1.56497, 6.397283], [2.70549, 0.003425, 8.52831], [2.707203, 1.566356, 10.656576], [1.355024, 2.350525, 0.004883], [1.353268, 3.906867, 2.136175], [1.352809, 2.346338, 4.266257], [1.352645, 3.906409, 6.397283], [1.352809, 2.346338, 8.52831], [1.353268, 3.906867, 10.658392], [0.000944, 4.686814, 0.004883], [0.000944, 6.247824, 2.135343], [0.000944, 4.687546, 4.266304], [0.000944, 6.247824, 6.397283], [0.000944, 4.687546, 8.528262], [0.000944, 6.247824, 10.659223], [-1.350931, 7.02833, 0.004883], [-1.350222, 8.589449, 2.136175], [-1.350297, 7.027964, 4.266304], [-1.350931, 8.58914, 6.397283], [-1.350297, 7.027964, 8.528262], [-1.350222, 8.589449, 10.658392], [5.408344, 0.003605, 0.004883], [5.408344, 1.565364, 2.136734], [5.408344, 0.003553, 4.266801], [5.408344, 1.564773, 6.397283], [5.408344, 0.003553, 8.527766], [5.408344, 1.565364, 10.657833], [4.056968, 2.345643, 0.004883], [4.056915, 3.906108, 2.136734], [4.056469, 2.345355, 4.267285], [4.056403, 3.906404, 6.397283], [4.056469, 2.345355, 8.527281], [4.056915, 3.906108, 10.657833], [2.704392, 4.686988, 0.004883], [2.704434, 6.247156, 2.136175], [2.704347, 4.687014, 4.266801], [2.70452, 6.247925, 6.397283], [2.704347, 4.687014, 8.527766], [2.704434, 6.247156, 10.658392], [1.352819, 7.02833, 0.004883], [1.35211, 8.589449, 2.136175], [1.352185, 7.027964, 4.266304], [1.352819, 8.58914, 6.397283], [1.352185, 7.027964, 8.528262], [1.35211, 8.589449, 10.658392], [8.106464, 0.00325, 0.004883], [8.109485, 1.566356, 2.13799], [8.111198, 0.003425, 4.266257], [8.111885, 1.56497, 6.397283], [8.111198, 0.003425, 8.52831], [8.109485, 1.566356, 10.656576], [6.75972, 2.345643, 0.004883], [6.759773, 3.906108, 2.136734], [6.760219, 2.345355, 4.267285], [6.760285, 3.906404, 6.397283], [6.760219, 2.345355, 8.527281], [6.759773, 3.906108, 10.657833], [5.408344, 4.686295, 0.004883], [5.408344, 6.244869, 2.13799], [5.408344, 4.686871, 4.267285], [5.408344, 6.247641, 6.397283], [5.408344, 4.686871, 8.527281], [5.408344, 6.244869, 10.656576], [4.053144, 7.023806, 0.004883], [4.050997, 8.586123, 2.145687], [4.055663, 7.027819, 4.266257], [4.055945, 8.58898, 6.397283], [4.055663, 7.027819, 8.52831], [4.050997, 8.586123, 10.648879]]}}, {"cell": "close-packed stack, pure, with no fault", "k_mesh": [17, 17, 6], "energy_eV": -141376.86864928063, "stress_GPa": [[-0.0061, -0.0, -0.0], [-0.0, -0.0061, 0.0], [-0.0, 0.0, -0.0593]], "total_site_moment_bohr_magnetons": 0.0, "start_made_by": "the ideal lattice", "start_angstrom": {"symbols": ["Ru", "Ru", "Ru", "Ru", "Ru", "Ru", "Ru", "Ru", "Ru", "Ru", "Ru", "Ru", "Ru", "Ru", "Ru", "Ru", "Ru", "Ru", "Ru", "Ru", "Ru", "Ru", "Ru", "Ru"], "cell": [[5.408, 0.0, 0.0], [2.704, 4.683465, 0.0], [0.0, 0.0, 12.786]], "positions": [[0.0, 0.0, 0.0], [6.76, 3.902888, 2.131], [1.352, 2.341733, 0.0], [5.408, 1.561155, 2.131], [2.704, 0.0, 0.0], [4.056, 3.902888, 2.131], [4.056, 2.341733, 0.0], [2.704, 1.561155, 2.131], [0.0, 0.0, 4.262], [6.76, 3.902888, 6.393], [1.352, 2.341733, 4.262], [5.408, 1.561155, 6.393], [2.704, 0.0, 4.262], [4.056, 3.902888, 6.393], [4.056, 2.341733, 4.262], [2.704, 1.561155, 6.393], [0.0, 0.0, 8.524], [6.76, 3.902888, 10.655], [1.352, 2.341733, 8.524], [5.408, 1.561155, 10.655], [2.704, 0.0, 8.524], [4.056, 3.902888, 10.655], [4.056, 2.341733, 8.524], [2.704, 1.561155, 10.655]]}, "relaxed_by_dft_angstrom": {"symbols": ["Ru", "Ru", "Ru", "Ru", "Ru", "Ru", "Ru", "Ru", "Ru", "Ru", "Ru", "Ru", "Ru", "Ru", "Ru", "Ru", "Ru", "Ru", "Ru", "Ru", "Ru", "Ru", "Ru", "Ru"], "cell": [[5.408, 0.0, 0.0], [2.704, 4.683465, 0.0], [0.0, 0.0, 12.786]], "positions": [[-0.0, 0.0, -0.0], [6.76, 3.902888, 2.131], [1.352, 2.341733, -0.0], [5.408, 1.561155, 2.131], [2.704, 0.0, -0.0], [4.056, 3.902888, 2.131], [4.056, 2.341733, -0.0], [2.704, 1.561155, 2.131], [-0.0, 0.0, 4.262], [6.76, 3.902888, 6.393], [1.352, 2.341733, 4.262], [5.408, 1.561155, 6.393], [2.704, 0.0, 4.262], [4.056, 3.902888, 6.393], [4.056, 2.341733, 4.262], [2.704, 1.561155, 6.393], [-0.0, 0.0, 8.524], [6.76, 3.902888, 10.655], [1.352, 2.341733, 8.524], [5.408, 1.561155, 10.655], [2.704, 0.0, 8.524], [4.056, 3.902888, 10.655], [4.056, 2.341733, 8.524], [2.704, 1.561155, 10.655]]}}, {"cell": "close-packed stack, pure, with a fault", "k_mesh": [17, 17, 6], "energy_eV": -141375.7587891387, "stress_GPa": [[0.8181, -0.0008, 0.0001], [-0.0008, 0.8171, -0.0001], [0.0001, -0.0001, -4.6224]], "total_site_moment_bohr_magnetons": 0.0, "start_made_by": "the ideal lattice", "start_angstrom": {"symbols": ["Ru", "Ru", "Ru", "Ru", "Ru", "Ru", "Ru", "Ru", "Ru", "Ru", "Ru", "Ru", "Ru", "Ru", "Ru", "Ru", "Ru", "Ru", "Ru", "Ru", "Ru", "Ru", "Ru", "Ru"], "cell": [[5.408, 0.0, 0.0], [2.704, 4.683465, 0.0], [-1.352, 0.780578, 12.786]], "positions": [[0.0, 0.0, 0.0], [6.76, 3.902888, 2.131], [1.352, 2.341733, 0.0], [5.408, 1.561155, 2.131], [2.704, 0.0, 0.0], [4.056, 3.902888, 2.131], [4.056, 2.341733, 0.0], [2.704, 1.561155, 2.131], [2.704, 4.683465, 4.262], [1.352, 3.902888, 6.393], [1.352, 2.341733, 4.262], [0.0, 1.561155, 6.393], [5.408, 4.683465, 4.262], [4.056, 3.902888, 6.393], [4.056, 2.341733, 4.262], [2.704, 1.561155, 6.393], [2.704, 4.683465, 8.524], [1.352, 3.902888, 10.655], [1.352, 2.341733, 8.524], [0.0, 1.561155, 10.655], [5.408, 4.683465, 8.524], [4.056, 3.902888, 10.655], [4.056, 2.341733, 8.524], [2.704, 1.561155, 10.655]]}, "relaxed_by_dft_angstrom": {"symbols": ["Ru", "Ru", "Ru", "Ru", "Ru", "Ru", "Ru", "Ru", "Ru", "Ru", "Ru", "Ru", "Ru", "Ru", "Ru", "Ru", "Ru", "Ru", "Ru", "Ru", "Ru", "Ru", "Ru", "Ru"], "cell": [[5.408, 0.0, 0.0], [2.704, 4.683465, 0.0], [-1.352, 0.780578, 12.786]], "positions": [[3.4e-05, -2e-05, 0.042559], [6.760016, 3.902878, 2.158645], [1.352034, 2.341713, 0.042559], [5.408016, 1.561146, 2.158645], [2.704034, -2e-05, 0.042559], [4.056016, 3.902878, 2.158645], [4.056034, 2.341713, 0.042559], [2.704016, 1.561146, 2.158645], [2.704011, 4.683459, 4.260442], [1.351989, 3.902894, 6.394558], [1.352011, 2.341726, 4.260442], [-1.1e-05, 1.561162, 6.394558], [5.408011, 4.683459, 4.260442], [4.055989, 3.902894, 6.394558], [4.056011, 2.341726, 4.260442], [2.703989, 1.561162, 6.394558], [2.703984, 4.683475, 8.496355], [1.351966, 3.902908, 10.612441], [1.351984, 2.341742, 8.496355], [-3.4e-05, 1.561175, 10.612441], [5.407984, 4.683475, 8.496355], [4.055966, 3.902908, 10.612441], [4.055984, 2.341742, 8.496355], [2.703966, 1.561175, 10.612441]]}}, {"cell": "close-packed stack, one Ir, with no fault", "k_mesh": [17, 17, 6], "energy_eV": -147435.1412784027, "stress_GPa": [[0.1265, 0.0, -0.0], [0.0, 0.1265, -0.0], [-0.0, -0.0, -0.1596]], "total_site_moment_bohr_magnetons": 0.0, "start_made_by": "the ideal lattice", "start_angstrom": {"symbols": ["Ir", "Ru", "Ru", "Ru", "Ru", "Ru", "Ru", "Ru", "Ru", "Ru", "Ru", "Ru", "Ru", "Ru", "Ru", "Ru", "Ru", "Ru", "Ru", "Ru", "Ru", "Ru", "Ru", "Ru"], "cell": [[5.412, 0.0, 0.0], [2.706, 4.686929, 0.0], [0.0, 0.0, 12.795]], "positions": [[0.0, 0.0, 0.0], [6.765, 3.905775, 2.1325], [1.353, 2.343465, 0.0], [5.412, 1.56231, 2.1325], [2.706, 0.0, 0.0], [4.059, 3.905775, 2.1325], [4.059, 2.343465, 0.0], [2.706, 1.56231, 2.1325], [0.0, 0.0, 4.265], [6.765, 3.905775, 6.3975], [1.353, 2.343465, 4.265], [5.412, 1.56231, 6.3975], [2.706, 0.0, 4.265], [4.059, 3.905775, 6.3975], [4.059, 2.343465, 4.265], [2.706, 1.56231, 6.3975], [0.0, 0.0, 8.53], [6.765, 3.905775, 10.6625], [1.353, 2.343465, 8.53], [5.412, 1.56231, 10.6625], [2.706, 0.0, 8.53], [4.059, 3.905775, 10.6625], [4.059, 2.343465, 8.53], [2.706, 1.56231, 10.6625]]}, "relaxed_by_dft_angstrom": {"symbols": ["Ir", "Ru", "Ru", "Ru", "Ru", "Ru", "Ru", "Ru", "Ru", "Ru", "Ru", "Ru", "Ru", "Ru", "Ru", "Ru", "Ru", "Ru", "Ru", "Ru", "Ru", "Ru", "Ru", "Ru"], "cell": [[5.412, 0.0, 0.0], [2.706, 4.686929, 0.0], [0.0, 0.0, 12.795]], "positions": [[-0.0, 0.0, -0.0], [6.761686, 3.903861, 2.144415], [1.352127, 2.343969, 0.0], [5.412, 1.566137, 2.144415], [2.706, -0.001007, -0.0], [4.062314, 3.903861, 2.144415], [4.059873, 2.343969, -0.0], [2.706, 1.56231, 2.140472], [-0.0, 0.0, 4.269483], [6.764388, 3.905421, 6.3975], [1.351913, 2.344092, 4.265782], [5.412, 1.563017, 6.3975], [2.706, -0.001254, 4.265782], [4.059612, 3.905421, 6.3975], [4.060087, 2.344092, 4.265782], [2.706, 1.56231, 6.3975], [-0.0, 0.0, 8.525517], [6.761686, 3.903861, 10.650585], [1.351913, 2.344092, 8.529218], [5.412, 1.566137, 10.650585], [2.706, -0.001254, 8.529218], [4.062314, 3.903861, 10.650585], [4.060087, 2.344092, 8.529218], [2.706, 1.56231, 10.654528]]}}, {"cell": "close-packed stack, one Ir in layer 1 from a fault", "k_mesh": [17, 17, 6], "energy_eV": -147434.13463605478, "stress_GPa": [[1.0364, 0.0003, 0.0017], [0.0003, 1.0367, -0.001], [0.0017, -0.001, -4.6077]], "total_site_moment_bohr_magnetons": 0.0, "start_made_by": "the ideal lattice", "start_angstrom": {"symbols": ["Ir", "Ru", "Ru", "Ru", "Ru", "Ru", "Ru", "Ru", "Ru", "Ru", "Ru", "Ru", "Ru", "Ru", "Ru", "Ru", "Ru", "Ru", "Ru", "Ru", "Ru", "Ru", "Ru", "Ru"], "cell": [[5.412, 0.0, 0.0], [2.706, 4.686929, 0.0], [-1.353, 0.781155, 12.795]], "positions": [[0.0, 0.0, 0.0], [6.765, 3.905775, 2.1325], [1.353, 2.343465, 0.0], [5.412, 1.56231, 2.1325], [2.706, 0.0, 0.0], [4.059, 3.905775, 2.1325], [4.059, 2.343465, 0.0], [2.706, 1.56231, 2.1325], [2.706, 4.686929, 4.265], [1.353, 3.905775, 6.3975], [1.353, 2.343465, 4.265], [-0.0, 1.56231, 6.3975], [5.412, 4.686929, 4.265], [4.059, 3.905775, 6.3975], [4.059, 2.343465, 4.265], [2.706, 1.56231, 6.3975], [2.706, 4.686929, 8.53], [1.353, 3.905775, 10.6625], [1.353, 2.343465, 8.53], [-0.0, 1.56231, 10.6625], [5.412, 4.686929, 8.53], [4.059, 3.905775, 10.6625], [4.059, 2.343465, 8.53], [2.706, 1.56231, 10.6625]]}, "relaxed_by_dft_angstrom": {"symbols": ["Ir", "Ru", "Ru", "Ru", "Ru", "Ru", "Ru", "Ru", "Ru", "Ru", "Ru", "Ru", "Ru", "Ru", "Ru", "Ru", "Ru", "Ru", "Ru", "Ru", "Ru", "Ru", "Ru", "Ru"], "cell": [[5.412, 0.0, 0.0], [2.706, 4.686929, 0.0], [-1.353, 0.781155, 12.795]], "positions": [[0.000134, -7.7e-05, 0.031565], [6.761735, 3.903982, 2.169493], [1.350998, 2.344621, 0.040436], [5.41192, 1.566034, 2.169493], [2.705766, -0.002547, 0.040582], [4.06221, 3.903921, 2.170069], [4.061089, 2.344942, 0.040582], [2.706094, 1.562256, 2.165773], [2.706037, 4.686908, 4.267197], [1.352605, 3.90553, 6.397325], [1.351612, 2.344266, 4.267193], [1.4e-05, 1.562774, 6.397325], [5.411955, 4.685301, 4.266685], [4.059348, 3.905574, 6.398945], [4.060388, 2.344318, 4.266685], [2.705983, 1.56232, 6.394757], [2.706186, 4.686822, 8.500325], [1.352447, 3.899354, 10.614285], [1.352869, 2.343541, 8.50199], [0.005284, 1.566, 10.614285], [5.411829, 4.686607, 8.501646], [4.059513, 3.905478, 10.61874], [4.059194, 2.343774, 8.501646], [2.700789, 1.565319, 10.612976]]}}, {"cell": "close-packed stack, one Ir in layer 2 from a fault", "k_mesh": [17, 17, 6], "energy_eV": -147434.02479605327, "stress_GPa": [[1.0302, 0.0019, 0.0006], [0.0019, 1.0325, -0.0003], [0.0006, -0.0003, -4.7422]], "total_site_moment_bohr_magnetons": 0.0, "start_made_by": "the ideal lattice", "start_angstrom": {"symbols": ["Ru", "Ir", "Ru", "Ru", "Ru", "Ru", "Ru", "Ru", "Ru", "Ru", "Ru", "Ru", "Ru", "Ru", "Ru", "Ru", "Ru", "Ru", "Ru", "Ru", "Ru", "Ru", "Ru", "Ru"], "cell": [[5.412, 0.0, 0.0], [2.706, 4.686929, 0.0], [-1.353, 0.781155, 12.795]], "positions": [[0.0, 0.0, 0.0], [6.765, 3.905775, 2.1325], [1.353, 2.343465, 0.0], [5.412, 1.56231, 2.1325], [2.706, 0.0, 0.0], [4.059, 3.905775, 2.1325], [4.059, 2.343465, 0.0], [2.706, 1.56231, 2.1325], [2.706, 4.686929, 4.265], [1.353, 3.905775, 6.3975], [1.353, 2.343465, 4.265], [-0.0, 1.56231, 6.3975], [5.412, 4.686929, 4.265], [4.059, 3.905775, 6.3975], [4.059, 2.343465, 4.265], [2.706, 1.56231, 6.3975], [2.706, 4.686929, 8.53], [1.353, 3.905775, 10.6625], [1.353, 2.343465, 8.53], [-0.0, 1.56231, 10.6625], [5.412, 4.686929, 8.53], [4.059, 3.905775, 10.6625], [4.059, 2.343465, 8.53], [2.706, 1.56231, 10.6625]]}, "relaxed_by_dft_angstrom": {"symbols": ["Ru", "Ir", "Ru", "Ru", "Ru", "Ru", "Ru", "Ru", "Ru", "Ru", "Ru", "Ru", "Ru", "Ru", "Ru", "Ru", "Ru", "Ru", "Ru", "Ru", "Ru", "Ru", "Ru", "Ru"], "cell": [[5.412, 0.0, 0.0], [2.706, 4.686929, 0.0], [-1.353, 0.781155, 12.795]], "positions": [[0.014025, 0.007586, 0.026626], [6.764788, 3.905897, 2.157685], [1.353443, 2.327526, 0.026626], [5.412895, 1.561793, 2.16179], [2.691888, 0.008148, 0.026956], [4.0592, 3.906908, 2.161073], [4.058564, 2.343716, 0.037286], [2.705118, 1.56157, 2.161073], [2.709764, 4.689122, 4.276718], [1.352779, 3.905902, 6.400489], [1.352983, 2.339109, 4.276718], [0.001081, 1.561686, 6.399688], [5.408316, 4.689056, 4.278191], [4.059179, 3.907148, 6.397503], [4.059044, 2.34344, 4.273559], [2.7049, 1.561469, 6.397503], [2.706369, 4.686195, 8.499863], [1.350494, 3.907222, 10.622064], [1.353821, 2.343513, 8.499863], [0.000358, 1.562103, 10.626542], [5.411652, 4.68713, 8.501885], [4.061418, 3.907563, 10.620827], [4.05826, 2.343892, 8.498644], [2.70566, 1.559322, 10.620827]]}}, {"cell": "close-packed stack, one Ir in layer 3 from a fault", "k_mesh": [17, 17, 6], "energy_eV": -147434.01421780096, "stress_GPa": [[0.9446, -0.0003, -0.0001], [-0.0003, 0.9442, 0.0001], [-0.0001, 0.0001, -4.8372]], "total_site_moment_bohr_magnetons": 0.0, "start_made_by": "the ideal lattice", "start_angstrom": {"symbols": ["Ru", "Ru", "Ru", "Ru", "Ru", "Ru", "Ru", "Ru", "Ir", "Ru", "Ru", "Ru", "Ru", "Ru", "Ru", "Ru", "Ru", "Ru", "Ru", "Ru", "Ru", "Ru", "Ru", "Ru"], "cell": [[5.412, 0.0, 0.0], [2.706, 4.686929, 0.0], [-1.353, 0.781155, 12.795]], "positions": [[0.0, 0.0, 0.0], [6.765, 3.905775, 2.1325], [1.353, 2.343465, 0.0], [5.412, 1.56231, 2.1325], [2.706, 0.0, 0.0], [4.059, 3.905775, 2.1325], [4.059, 2.343465, 0.0], [2.706, 1.56231, 2.1325], [2.706, 4.686929, 4.265], [1.353, 3.905775, 6.3975], [1.353, 2.343465, 4.265], [-0.0, 1.56231, 6.3975], [5.412, 4.686929, 4.265], [4.059, 3.905775, 6.3975], [4.059, 2.343465, 4.265], [2.706, 1.56231, 6.3975], [2.706, 4.686929, 8.53], [1.353, 3.905775, 10.6625], [1.353, 2.343465, 8.53], [-0.0, 1.56231, 10.6625], [5.412, 4.686929, 8.53], [4.059, 3.905775, 10.6625], [4.059, 2.343465, 8.53], [2.706, 1.56231, 10.6625]]}, "relaxed_by_dft_angstrom": {"symbols": ["Ru", "Ru", "Ru", "Ru", "Ru", "Ru", "Ru", "Ru", "Ir", "Ru", "Ru", "Ru", "Ru", "Ru", "Ru", "Ru", "Ru", "Ru", "Ru", "Ru", "Ru", "Ru", "Ru", "Ru"], "cell": [[5.412, 0.0, 0.0], [2.706, 4.686929, 0.0], [-1.353, 0.781155, 12.795]], "positions": [[0.000176, -0.000101, 0.036941], [6.762531, 3.904225, 2.149538], [1.351558, 2.344297, 0.042971], [5.412108, 1.565223, 2.149538], [2.705809, -0.00181, 0.042647], [4.061565, 3.904294, 2.149834], [4.060472, 2.344535, 0.042647], [2.705978, 1.562323, 2.154448], [2.706016, 4.68692, 4.268637], [1.349381, 3.903736, 6.409022], [1.352052, 2.344012, 4.263184], [-4.4e-05, 1.566464, 6.409022], [5.412026, 4.685853, 4.263125], [4.062628, 3.90368, 6.409245], [4.059945, 2.343981, 4.263125], [2.706019, 1.562299, 6.405722], [2.705986, 4.686938, 8.505781], [1.353217, 3.905026, 10.618625], [1.352511, 2.343747, 8.502577], [0.000757, 1.562496, 10.618625], [5.412011, 4.686351, 8.502868], [4.058666, 3.905968, 10.619628], [4.059506, 2.343745, 8.502868], [2.705125, 1.562815, 10.619385]]}}], "run_times": ["r²SCAN lattice constants in the DFT code (2 atoms): 54 s on 16 vCPUs (Intel Xeon).", "r²SCAN equation of state in the DFT code (2 atoms): 19 s on 16 vCPUs (AMD EPYC).", "vibrations with the learned potential PET-OMat (96 atoms): 56 s on 16 vCPUs (AMD EPYC).", "search for sites, and vibrations, with the learned potential PET-OMat (96 atoms): 74 s on 16 vCPUs (AMD EPYC).", "r²SCAN relaxation, 4 runs (24 to 96 atoms): 39 to 156 s each on 16 vCPUs (AMD EPYC, Intel Xeon).", "r²SCAN relaxation, 4 runs (24 atoms): 171 to 419 s each on 60 vCPUs (AMD EPYC).", "search for states of lower symmetry with the learned potential PET-OMat (24 atoms): 21 s on 16 vCPUs (AMD EPYC)."]}